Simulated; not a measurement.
{"material": "CoAl(110) on TiC(110) (rock salt structure)", "family": "metal films on conducting carbides and nitrides", "design": {"metal": "CoAl(110)", "substrate": "TiC(110)"}, "interface": "CoAl(110) on TiC(110) (rock salt structure)", "metal_structure": "caesium chloride", "model": "A clean film on a clean face, at 0 K. It is strained to a common cell with at least six of its atoms to a layer, and never to a smaller one or a multiple of that, even where the two lattices match, so it usually meets the face at many different sites. The work of adhesion is the work to part them, or twice the metal's surface energy if that is less. The contact angle follows from it by the Young–Dupré equation.", "method": "r²SCAN+rVV10 with PAW at 450 eV, in the DFT code. The learned potential PET-MAD searched for the face's reconstruction and the film's placing, and DFT relaxed the lowest that it found, with the ceramic's lower half held and the film's outer layers rigid. There is no dipole correction. The ceramic's surface energy is that of the lowest reconstruction that PET-MAD found in short searches of the face's smallest cell and of larger ones, by r²SCAN+rVV10, with its own PAW datasets and a smooth cutoff centred on 390 eV. It was relaxed on the slab's top, and the underside's share was taken off, so that the value is for a slab with it on both faces. A longer search might lower it. Each material's crystal, the ceramic's surface energy, the metal's and an insulator's band edges were calculated once beforehand, and aren't among this design's timed runs. The crystals and edges are from the DFT code, and a surface energy whose method isn't given above is from the DFT code.", "check_against_measurements": {"summary": "The work of adhesion was compared with published wetting, mostly read at second hand (Samsonov 1980, Xiao 1996, Nicholas 1998, Frage 2002, and others). Nearly all is of liquid drops, whose works were divided by 0.78, the median ratio of the liquids' measured tensions to the calculated surface energies. Only six pairs on these crystals were scored, too few for a verdict. Changes between Ag, Cu, Co and Ni on TiN were 0.89 J/m² off, against 1.68 for predicting none. The one change of substrate was 2.7 J/m² off, against a single doubtful angle for Co on ZrN, so the least change is supported only for a change of metal. On TiN and TiC, Ag, Cu, Co and Sn came out 0.5 to 1.2 J/m² too high. Pairs that reacted in the laboratory or were disputed were left out, though some are allowed here, such as Co on TiC. The angle was not scored, and the height is unchecked. Those six are all on the rock salt structure. Two that were found later, Cu on Mo₂C and Ag on Ti₂SnC, were missed by 0.1 and 0.2 J/m². The second was calculated to wet fully, so its value is just twice silver's surface energy. The other structures are unchecked, as are films of Sb, Bi and compounds.", "properties": {"work of adhesion": {"bar": "missed, with an error in a change of 1.30 J/m² where at most 0.45 was allowed, on 4 independent changes where 8 were needed", "least_change_taken_as_resolved": "1.5 J/m²"}}}, "warnings": ["The film is perfectly ordered, and none of its elements is let gather at a face. Its contact angle is only formal."], "caution": "Some of these results are doubtful; see the notes after them.", "work_of_adhesion_J_per_m2": null, "work_to_part_J_per_m2": null, "work_to_part_before_sides_relax_J_per_m2": null, "work_to_part_by_PET_MAD_J_per_m2": null, "given_back_as_sides_relax_J_per_m2": null, "contact_angle_degrees": null, "metal_surface_energy_J_per_m2": 2.67, "ceramic_surface_energy_mean_of_both_faces_J_per_m2": 3.45, "first_layer_above_highest_ceramic_atom_angstrom": 1.41, "first_layer_to_nearest_ceramic_atom": {"Al–C": {"least_angstrom": 2.0, "mean_angstrom": 2.38, "film_atoms": 7, "film_atoms_near_the_least": 5, "near_means_within_angstrom": 0.35}, "Al–Ti": {"least_angstrom": 2.56, "mean_angstrom": 2.7, "film_atoms": 7, "film_atoms_near_the_least": 7, "near_means_within_angstrom": 0.35}, "Co–C": {"least_angstrom": 1.86, "mean_angstrom": 2.12, "film_atoms": 7, "film_atoms_near_the_least": 5, "near_means_within_angstrom": 0.35}, "Co–Ti": {"least_angstrom": 2.36, "mean_angstrom": 2.53, "film_atoms": 7, "film_atoms_near_the_least": 6, "near_means_within_angstrom": 0.35}}, "in_the_top_angstrom_of_a_cell_of_the_bare_face": "1 C and 1 Ti, for the reconstruction under the film", "area_angstrom2": 79.2, "film_principal_strains": [0.0601, -0.0494], "angle_as_laid_between_film_shortest_in_plane_bond_and_face_shortest_repeat_degrees": 32.2, "k_mesh": [3, 3, 1], "crystals": ["CoAl is indexed in Pm-3m, with a = 2.818 Å, as DFT relaxed it. It started from the Materials Project's entry mp-284, which PET-MAD relaxed first."], "structure_relaxed_by_PET_MAD": {"cell_angstrom": [[0.0, 8.642, 0.0], [-9.166, 0.0, 0.0], [0.0, 0.0, 26.615]], "elements": ["C", "C", "C", "C", "C", "C", "Ti", "Ti", "Ti", "Ti", "Ti", "Ti", "C", "C", "C", "C", "C", "C", "Ti", "Ti", "Ti", "Ti", "Ti", "Ti", "C", "C", "C", "C", "C", "C", "Ti", "Ti", "Ti", "Ti", "Ti", "Ti", "C", "C", "C", "C", "C", "C", "Ti", "Ti", "Ti", "Ti", "Ti", "Ti", "C", "C", "C", "C", "C", "C", "Ti", "Ti", "Ti", "Ti", "Ti", "Ti", "C", "C", "C", "C", "C", "C", "Ti", "Ti", "Ti", "Ti", "Ti", "Ti", "Al", "Al", "Al", "Al", "Al", "Al", "Al", "Co", "Co", "Co", "Co", "Co", "Co", "Co", "Al", "Al", "Al", "Al", "Al", "Al", "Al", "Co", "Co", "Co", "Co", "Co", "Co", "Co", "Al", "Al", "Al", "Al", "Al", "Al", "Al", "Co", "Co", "Co", "Co", "Co", "Co", "Co", "Al", "Al", "Al", "Al", "Al", "Al", "Al", "Co", "Co", "Co", "Co", "Co", "Co", "Co"], "positions_angstrom": [[-6.112, 2.162, 5.5], [-6.112, 6.483, 5.5], [-3.056, 2.162, 5.5], [-3.056, 6.483, 5.5], [-0.001, 2.162, 5.5], [-0.001, 6.483, 5.5], [-6.11, 8.641, 5.62], [-6.11, 4.32, 5.62], [-3.055, 8.641, 5.62], [-3.055, 4.32, 5.62], [-9.165, 8.641, 5.62], [-9.165, 4.32, 5.62], [-4.583, 0.0, 6.951], [-4.583, 4.321, 6.951], [-1.527, 0.0, 6.951], [-1.527, 4.321, 6.951], [-7.638, 0.0, 6.951], [-7.638, 4.321, 6.951], [-4.583, 2.16, 6.975], [-4.583, 6.481, 6.975], [-1.528, 2.16, 6.975], [-1.528, 6.481, 6.975], [-7.638, 2.16, 6.975], [-7.638, 6.481, 6.975], [-6.111, 2.16, 8.559], [-6.111, 6.481, 8.559], [-3.055, 2.16, 8.559], [-3.055, 6.481, 8.559], [0.0, 2.16, 8.559], [0.0, 6.481, 8.559], [-6.111, 0.0, 8.559], [-6.111, 4.321, 8.559], [-3.055, 0.0, 8.559], [-3.055, 4.321, 8.559], [0.0, 0.0, 8.559], [0.0, 4.321, 8.559], [-4.583, -0.001, 10.073], [-4.583, 4.32, 10.119], [-1.51, 0.004, 10.1], [-1.534, 4.325, 10.104], [-7.655, -0.007, 10.1], [-7.631, 4.314, 10.105], [-4.579, 2.17, 10.05], [-4.586, 6.473, 10.05], [-1.53, 2.17, 10.048], [-1.526, 6.48, 10.038], [-7.64, 2.162, 10.038], [-7.636, 6.473, 10.049], [-6.108, 2.147, 11.616], [-6.11, 6.463, 11.646], [-3.055, 2.174, 11.644], [-3.056, 6.492, 11.617], [-9.17, 2.16, 11.618], [-9.161, 6.478, 11.621], [-6.125, -0.022, 11.599], [-6.107, 4.309, 11.657], [-3.043, 0.02, 11.598], [-3.058, 4.331, 11.656], [-0.002, -0.0, 11.622], [0.0, 4.32, 11.608], [-4.58, -0.002, 13.036], [-4.579, 4.319, 13.561], [-1.61, 0.027, 13.448], [-1.577, 4.356, 13.282], [-7.553, -0.024, 13.447], [-7.594, 4.281, 13.285], [-4.589, 2.041, 13.01], [-4.575, 6.596, 13.011], [-1.504, 2.245, 12.984], [-1.556, 6.476, 12.951], [-7.61, 2.157, 12.951], [-7.662, 6.392, 12.988], [-8.608, 11.112, 15.316], [-7.138, 7.45, 15.243], [-15.22, 12.275, 14.834], [-11.202, 9.851, 15.247], [-9.725, 6.191, 15.322], [-13.754, 8.642, 15.046], [-12.289, 13.664, 14.853], [-10.47, 12.344, 15.146], [-9.166, 8.654, 14.462], [-7.866, 13.602, 15.152], [-13.047, 11.312, 15.196], [-11.627, 7.455, 15.068], [-6.705, 9.843, 15.071], [-14.459, 5.987, 15.202], [-9.168, 12.968, 17.162], [-7.879, 9.248, 17.131], [-6.56, 5.502, 17.151], [-11.777, 11.793, 17.148], [-10.457, 8.05, 17.132], [-14.418, 10.51, 17.07], [-13.084, 6.788, 17.072], [-9.853, 10.513, 17.217], [-8.483, 6.785, 17.22], [-7.204, 11.715, 17.144], [-12.46, 9.273, 17.124], [-11.132, 5.583, 17.146], [-15.044, 8.023, 17.124], [-13.749, 12.971, 17.126], [-8.513, 11.117, 19.122], [-7.204, 7.413, 19.122], [-15.06, 12.351, 19.122], [-11.132, 9.882, 19.122], [-9.822, 6.178, 19.122], [-13.751, 8.648, 19.122], [-12.441, 13.586, 19.122], [-10.477, 12.351, 19.122], [-9.168, 8.648, 19.122], [-7.858, 13.586, 19.122], [-13.096, 11.117, 19.122], [-11.786, 7.413, 19.122], [-6.549, 9.882, 19.122], [-14.405, 6.179, 19.122], [-9.168, 12.968, 21.115], [-7.858, 9.265, 21.115], [-6.549, 5.561, 21.115], [-11.786, 11.734, 21.115], [-10.477, 8.03, 21.115], [-14.405, 10.499, 21.115], [-13.096, 6.796, 21.115], [-9.822, 10.499, 21.115], [-8.513, 6.796, 21.115], [-7.204, 11.734, 21.115], [-12.441, 9.265, 21.115], [-11.132, 5.561, 21.115], [-15.06, 8.03, 21.115], [-13.751, 12.968, 21.115]]}, "structure_relaxed_by_DFT": {"cell_angstrom": [[0.0, 8.642, 0.0], [-9.166, 0.0, 0.0], [0.0, 0.0, 26.615]], "elements": ["C", "C", "C", "C", "C", "C", "Ti", "Ti", "Ti", "Ti", "Ti", "Ti", "C", "C", "C", "C", "C", "C", "Ti", "Ti", "Ti", "Ti", "Ti", "Ti", "C", "C", "C", "C", "C", "C", "Ti", "Ti", "Ti", "Ti", "Ti", "Ti", "C", "C", "C", "C", "C", "C", "Ti", "Ti", "Ti", "Ti", "Ti", "Ti", "C", "C", "C", "C", "C", "C", "Ti", "Ti", "Ti", "Ti", "Ti", "Ti", "C", "C", "C", "C", "C", "C", "Ti", "Ti", "Ti", "Ti", "Ti", "Ti", "Al", "Al", "Al", "Al", "Al", "Al", "Al", "Co", "Co", "Co", "Co", "Co", "Co", "Co", "Al", "Al", "Al", "Al", "Al", "Al", "Al", "Co", "Co", "Co", "Co", "Co", "Co", "Co", "Al", "Al", "Al", "Al", "Al", "Al", "Al", "Co", "Co", "Co", "Co", "Co", "Co", "Co", "Al", "Al", "Al", "Al", "Al", "Al", "Al", "Co", "Co", "Co", "Co", "Co", "Co", "Co"], "positions_angstrom": [[-6.112, 2.162, 5.5], [-6.112, 6.483, 5.5], [-3.056, 2.162, 5.5], [-3.056, 6.483, 5.5], [-0.001, 2.162, 5.5], [-0.001, 6.483, 5.5], [-6.11, 8.641, 5.62], [-6.11, 4.32, 5.62], [-3.055, 8.641, 5.62], [-3.055, 4.32, 5.62], [-9.165, 8.641, 5.62], [-9.165, 4.32, 5.62], [-4.583, 0.0, 6.951], [-4.583, 4.321, 6.951], [-1.527, 0.0, 6.951], [-1.527, 4.321, 6.951], [-7.638, 0.0, 6.951], [-7.638, 4.321, 6.951], [-4.583, 2.16, 6.975], [-4.583, 6.481, 6.975], [-1.528, 2.16, 6.975], [-1.528, 6.481, 6.975], [-7.638, 2.16, 6.975], [-7.638, 6.481, 6.975], [-6.111, 2.16, 8.559], [-6.111, 6.481, 8.559], [-3.055, 2.16, 8.559], [-3.055, 6.481, 8.559], [0.0, 2.16, 8.559], [0.0, 6.481, 8.559], [-6.111, 0.0, 8.559], [-6.111, 4.321, 8.559], [-3.055, 0.0, 8.559], [-3.055, 4.321, 8.559], [0.0, 0.0, 8.559], [0.0, 4.321, 8.559], [-4.583, 0.0, 10.052], [-4.583, 4.321, 10.092], [-1.516, 0.003, 10.083], [-1.53, 4.324, 10.079], [-7.65, -0.003, 10.083], [-7.635, 4.318, 10.08], [-4.581, 2.172, 10.03], [-4.584, 6.47, 10.031], [-1.529, 2.162, 10.02], [-1.53, 6.483, 10.016], [-7.635, 2.159, 10.016], [-7.637, 6.481, 10.02], [-6.118, 2.156, 11.611], [-6.098, 6.469, 11.626], [-3.068, 2.173, 11.626], [-3.048, 6.485, 11.612], [-9.176, 2.167, 11.614], [-9.155, 6.476, 11.616], [-6.102, -0.003, 11.554], [-6.125, 4.31, 11.598], [-3.064, 0.004, 11.554], [-3.04, 4.332, 11.597], [-0.0, -0.0, 11.557], [0.001, 4.321, 11.558], [-4.583, 0.001, 13.038], [-4.582, 4.323, 13.661], [-1.668, 0.014, 13.454], [-1.591, 4.332, 13.226], [-7.499, -0.011, 13.453], [-7.575, 4.309, 13.23], [-4.59, 2.048, 13.009], [-4.576, 6.595, 13.009], [-1.535, 2.23, 12.961], [-1.539, 6.451, 12.959], [-7.627, 2.188, 12.957], [-7.629, 6.413, 12.963], [-8.657, 11.021, 15.344], [-7.17, 7.451, 15.263], [-15.22, 12.244, 14.901], [-11.168, 9.845, 15.263], [-9.68, 6.277, 15.348], [-13.752, 8.646, 15.043], [-12.288, 13.693, 14.912], [-10.426, 12.399, 15.099], [-9.166, 8.652, 14.276], [-7.91, 13.546, 15.103], [-13.01, 11.339, 15.157], [-11.626, 7.457, 15.067], [-6.708, 9.839, 15.07], [-14.495, 5.957, 15.158], [-9.168, 12.969, 17.167], [-7.892, 9.241, 17.139], [-6.563, 5.495, 17.143], [-11.774, 11.8, 17.142], [-10.446, 8.056, 17.14], [-14.41, 10.518, 17.057], [-13.092, 6.779, 17.058], [-9.86, 10.528, 17.252], [-8.476, 6.768, 17.254], [-7.21, 11.715, 17.142], [-12.46, 9.269, 17.124], [-11.126, 5.581, 17.144], [-15.043, 8.027, 17.124], [-13.751, 12.969, 17.141], [-8.514, 11.117, 19.131], [-7.204, 7.414, 19.131], [-15.061, 12.352, 19.131], [-11.132, 9.883, 19.131], [-9.823, 6.179, 19.131], [-13.751, 8.648, 19.131], [-12.442, 13.586, 19.131], [-10.478, 12.352, 19.131], [-9.168, 8.648, 19.131], [-7.859, 13.586, 19.131], [-13.096, 11.117, 19.131], [-11.787, 7.414, 19.131], [-6.549, 9.883, 19.131], [-14.406, 6.179, 19.131], [-9.168, 12.969, 21.123], [-7.859, 9.265, 21.123], [-6.549, 5.562, 21.123], [-11.787, 11.734, 21.123], [-10.478, 8.031, 21.123], [-14.406, 10.5, 21.123], [-13.096, 6.796, 21.123], [-9.823, 10.5, 21.123], [-8.514, 6.796, 21.123], [-7.204, 11.734, 21.123], [-12.442, 9.265, 21.123], [-11.132, 5.562, 21.123], [-15.061, 8.031, 21.123], [-13.751, 12.969, 21.123]]}, "notes_on_the_results": {"warnings": ["The ceramic's top, from which the height is taken, is at its highest C, and 0.59 Å above the bare face's. Of the atoms in its outer 1 Å, 5 of 6 C have risen by 0.16 to 0.59 Å. The rest have kept their heights within 0.1 Å.", "The film wasn't laid on the reconstruction whose surface energy is given, but on a costlier one. On the lower one its height, its structure and any barrier could differ a good deal."], "why_null": "Values of work_of_adhesion_J_per_m2, work_to_part_J_per_m2, work_to_part_before_sides_relax_J_per_m2, work_to_part_by_PET_MAD_J_per_m2, given_back_as_sides_relax_J_per_m2 and contact_angle_degrees that aren't known to be sound are left out."}, "run_times": ["search of a film's placings with PET-MAD (128 atoms): 87 s on 16 vCPUs (AMD EPYC).", "r²SCAN+rVV10 relaxation of a slab, 5 runs (56 to 128 atoms): 31 to 425 s each on 16 vCPUs (AMD EPYC, Intel Xeon)."]}